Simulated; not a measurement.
{"series": "Exchange of Cp in InCp with a co-reactant, in the gas", "what_changes": "the co-reactant", "about": "These values are gathered from the members' own records, and the series may have further members that aren't given here. A pair of members is compared in the methods that have both. The methods disagree on it if two put it in opposite orders, each by more than any stated margin, and it's otherwise too close to tell if one is within that margin. Signs are counted likewise. A percentage is null where the mean size is within the margin. Agreement between methods doesn't show that they're right.", "quantities": [{"quantity": "the reaction's enthalpy at 298 K, in kJ/mol", "methods_and_checks": ["Single points, in Gaussian bases, on PBE0-D3(BJ) structures, with shared vibrational and spin–orbit terms. CCSD(T) is in a triple-zeta basis, with MP2's correction to quadruple zeta. A member may never have been made. The check that follows covers only the members that are marked as within it. On 30 measured exchange enthalpies (nearly all the mean, per ligand, of replacing all of a centre's halides, methyls or hydrides with HF or water), ωB97M-V is off by a mean of 5 kJ/mol (11%), and passes the marks that were set beforehand."], "members": [{"member": "HF, which leaves F on the centre and gives H–Cp", "ωB97M-V": 8.8, "PBE0-D3(BJ)": 16.8, "r²SCAN-D4": 11.0, "ωB97M(2)": 16.8, "CCSD(T)": 18.1}, {"member": "NH3, which leaves NH2 on the centre and gives H–Cp", "ωB97M-V": 115.1, "PBE0-D3(BJ)": 119.3, "r²SCAN-D4": 120.4, "ωB97M(2)": 123.0, "CCSD(T)": 117.6}, {"member": "H2O, which leaves OH on the centre and gives H–Cp", "ωB97M-V": 67.1, "PBE0-D3(BJ)": 73.6, "r²SCAN-D4": 70.0, "ωB97M(2)": 73.4, "CCSD(T)": 71.4}], "agreement": {"margin": 4.0, "all methods": {"on_each_member's_sign": {"agree": 3, "disagree": 0}, "on_each_pair's_order": {"agree": 3, "disagree": 0}}, "PBE0-D3(BJ) against ωB97M-V": {"on_each_member's_sign": {"agree": 3, "disagree": 0}, "on_each_pair's_order": {"agree": 3, "disagree": 0}, "mean_difference": 6.23, "mean_absolute_difference_as_percent_of_the_mean_size": 9.8, "mean_absolute_difference_in_changes_between_members_as_percent_of_their_mean_size": 3.6}, "r²SCAN-D4 against ωB97M-V": {"on_each_member's_sign": {"agree": 3, "disagree": 0}, "on_each_pair's_order": {"agree": 3, "disagree": 0}, "mean_difference": 3.47, "mean_absolute_difference_as_percent_of_the_mean_size": 5.4, "mean_absolute_difference_in_changes_between_members_as_percent_of_their_mean_size": 2.9}, "ωB97M(2) against ωB97M-V": {"on_each_member's_sign": {"agree": 3, "disagree": 0}, "on_each_pair's_order": {"agree": 3, "disagree": 0}, "mean_difference": 7.4, "mean_absolute_difference_as_percent_of_the_mean_size": 11.6, "mean_absolute_difference_in_changes_between_members_as_percent_of_their_mean_size": 1.6}, "CCSD(T) against ωB97M-V": {"on_each_member's_sign": {"agree": 3, "disagree": 0}, "on_each_pair's_order": {"agree": 3, "disagree": 0}, "mean_difference": 5.37, "mean_absolute_difference_as_percent_of_the_mean_size": 8.4, "mean_absolute_difference_in_changes_between_members_as_percent_of_their_mean_size": 6.4}}}, {"quantity": "the saddle point's enthalpy over the separate reactants at 298 K, in kJ/mol", "methods_and_checks": ["Single points, in Gaussian bases, on PBE0-D3(BJ) structures, with shared vibrational and spin–orbit terms. CCSD(T) is in a triple-zeta basis, with MP2's correction to quadruple zeta. A member may never have been made. The check that follows covers only the members that are marked as within it. A check on 9 measured activation energies (of β-hydride elimination from alkyls of B, Al and Ga, and of the decay of SiH4, Si2H6 and GeH4) missed its marks, as only 5 gave a saddle in PBE0. With ωB97M-V added for such saddles, 9 of the same cases give one, and ωB97M-V is off by a mean of 10 kJ/mol (6.3%), and most on Si2H6, whose saddle lies under its products. Its changes between like molecules are 83% off, and too few are clear for a verdict. Any complex of the two reactants isn't calculated here. Where a Lewis acid meets a base such as NH3 or H2O, the barrier from their complex can be higher by 100 kJ/mol or more."], "members": [{"member": "HF, which leaves F on the centre and gives H–Cp", "ωB97M-V": 23.8, "PBE0-D3(BJ)": 13.7, "r²SCAN-D4": 1.1, "ωB97M(2)": 31.8, "CCSD(T)": 35.2}, {"member": "NH3, which leaves NH2 on the centre and gives H–Cp", "note": "In enthalpy the saddle lies below the separate products, so parting those takes more than this barrier.", "ωB97M-V": 112.8, "PBE0-D3(BJ)": 95.8, "r²SCAN-D4": 92.6, "ωB97M(2)": 117.9, "CCSD(T)": 113.3}, {"member": "H2O, which leaves OH on the centre and gives H–Cp", "ωB97M-V": 69.0, "PBE0-D3(BJ)": 55.7, "r²SCAN-D4": 45.7, "ωB97M(2)": 73.6, "CCSD(T)": 73.5}], "agreement": {"margin": 4.0, "all methods": {"on_each_member's_sign": {"agree": 2, "disagree": 0, "too_close_to_tell": 1}, "on_each_pair's_order": {"agree": 3, "disagree": 0}}, "PBE0-D3(BJ) against ωB97M-V": {"on_each_member's_sign": {"agree": 3, "disagree": 0}, "on_each_pair's_order": {"agree": 3, "disagree": 0}, "mean_difference": -13.5, "mean_absolute_difference_as_percent_of_the_mean_size": 19.6, "mean_absolute_difference_in_changes_between_members_as_percent_of_their_mean_size": 7.8}, "r²SCAN-D4 against ωB97M-V": {"on_each_member's_sign": {"agree": 2, "disagree": 0, "too_close_to_tell": 1}, "on_each_pair's_order": {"agree": 3, "disagree": 0}, "mean_difference": -22.1, "mean_absolute_difference_as_percent_of_the_mean_size": 32.2, "mean_absolute_difference_in_changes_between_members_as_percent_of_their_mean_size": 3.5}, "ωB97M(2) against ωB97M-V": {"on_each_member's_sign": {"agree": 3, "disagree": 0}, "on_each_pair's_order": {"agree": 3, "disagree": 0}, "mean_difference": 5.9, "mean_absolute_difference_as_percent_of_the_mean_size": 8.6, "mean_absolute_difference_in_changes_between_members_as_percent_of_their_mean_size": 3.8}, "CCSD(T) against ωB97M-V": {"on_each_member's_sign": {"agree": 3, "disagree": 0}, "on_each_pair's_order": {"agree": 3, "disagree": 0}, "mean_difference": 5.47, "mean_absolute_difference_as_percent_of_the_mean_size": 8.0, "mean_absolute_difference_in_changes_between_members_as_percent_of_their_mean_size": 12.2}}}]}